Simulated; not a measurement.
{"material": "CoAl(110) on LiAlO₂(100) (γ-LiAlO₂ structure)", "family": "metal films on oxides and halides", "design": {"metal": "CoAl(110)", "substrate": "LiAlO2(100)"}, "interface": "CoAl(110) on LiAlO₂(100) (γ-LiAlO₂ structure)", "metal_structure": "caesium chloride", "model": "A clean film on a clean face, at 0 K. It is strained to a common cell with at least six of its atoms to a layer, and never to a smaller one or a multiple of that, even where the two lattices match, so it usually meets the face at many different sites. The work of adhesion is the work to part them, or twice the metal's surface energy if that is less. The contact angle follows from it by the Young–Dupré equation.", "method": "r²SCAN+rVV10 with PAW, in the DFT code. The learned potential PET-MAD searched for the face's reconstruction and the film's placing, and DFT relaxed the lowest that it found, with the ceramic's lower half held and the film's outer layers rigid. There is no dipole correction. The search had left different reconstructions on the slab's top and its underside, and the film was laid on each. The first is the top's, and the second is the underside's, copied to the top. The work is counted from the more stable interface, which is the second, to the lower of the two bare slabs and of the two free films. The structures, the distances and the work before the sides relax are that interface's. The ceramic's surface energy is that of a slab with the lower of those two reconstructions on both sides, by r²SCAN+rVV10, with its own PAW datasets and a smooth cutoff centred on 540 eV. Each material's crystal, the ceramic's surface energy and the metal's were calculated once beforehand, and aren't among this design's timed runs. The crystals are from the DFT code, and a surface energy whose method isn't given above is from the DFT code.", "check_against_measurements": {"summary": "The work of adhesion was compared with published wetting, mostly read at second hand (Harding 1970, Ogino 1973, Li 1992, Gladkikh 2015, and others). Nearly all is of liquid drops, whose works were divided by 0.78, the median ratio of the liquids' measured tensions to the calculated surface energies. On 46 pairs, changes were 0.73 J/m² off, against 0.84 for predicting none, but changes of substrate alone were no better than predicting none, and Fe, Co and Ni on silica came out about 1 J/m² too low. So the least change is supported only for a change of metal. A single contact angle, fitted to all pairs, does better, at 0.60. Pairs that reacted in the laboratory were left out, though some are allowed here, such as Ti on MgO. The angle was not scored, and the height and the barrier are unchecked. Three pairs that were found later, on Y₂O₃ and BaTiO₃, were missed by 0.4 to 0.6 J/m², and leave those figures nearly as they are. Only 16 of the listed crystals were compared, so the rest are unchecked, as are films of Sb, Bi and compounds.", "properties": {"work of adhesion": {"bar": "missed, with an error in a change of 0.73 J/m² where at most 0.45 was allowed, and 73% of signs right where 80% were needed", "least_change_taken_as_resolved": "0.8 J/m²"}}, "failed": {"a work of adhesion's change between two substrates": "an error in a change of 0.68 J/m², against a bar of 0.45 and 0.60 for predicting no change"}}, "warnings": ["The film is perfectly ordered, and none of its elements is let gather at a face. Its contact angle is only formal."], "caution": "Some of these results are doubtful; see the notes after them.", "work_of_adhesion_J_per_m2": 0.88, "work_to_part_J_per_m2": 0.88, "work_to_part_before_sides_relax_J_per_m2": 2.4, "work_to_part_by_PET_MAD_J_per_m2": null, "given_back_as_sides_relax_J_per_m2": {"film": 0.3, "ceramic": 1.21}, "contact_angle_degrees": 132, "metal_surface_energy_J_per_m2": 2.67, "ceramic_surface_energy_mean_of_both_faces_J_per_m2": 1.15, "first_layer_above_highest_ceramic_atom_angstrom": 2.03, "first_layer_to_nearest_ceramic_atom": {"Al–O": {"least_angstrom": 1.98, "mean_angstrom": 2.81, "film_atoms": 9, "film_atoms_near_the_least": 2, "near_means_within_angstrom": 0.35}, "Al–Al": {"least_angstrom": 2.72, "mean_angstrom": 3.14, "film_atoms": 9, "film_atoms_near_the_least": 4, "near_means_within_angstrom": 0.35}, "Al–Li": {"least_angstrom": 2.79, "mean_angstrom": 3.12, "film_atoms": 9, "film_atoms_near_the_least": 6, "near_means_within_angstrom": 0.35}, "Co–O": {"least_angstrom": 2.02, "mean_angstrom": 2.79, "film_atoms": 9, "film_atoms_near_the_least": 3, "near_means_within_angstrom": 0.35}, "Co–Al": {"least_angstrom": 2.36, "mean_angstrom": 2.96, "film_atoms": 9, "film_atoms_near_the_least": 3, "near_means_within_angstrom": 0.35}, "Co–Li": {"least_angstrom": 2.94, "mean_angstrom": 3.35, "film_atoms": 9, "film_atoms_near_the_least": 5, "near_means_within_angstrom": 0.35}}, "in_the_top_angstrom_of_a_cell_of_the_bare_face": "4 O, 2 Li and 2 Al, for the reconstruction under the film", "area_angstrom2": 96.2, "film_principal_strains": [0.0211, -0.0681], "angle_as_laid_between_film_shortest_in_plane_bond_and_face_shortest_repeat_degrees": 8.6, "k_mesh": [3, 2, 1], "electron_barrier_with_HSE06_edges_eV": 2.97, "ceramic_HSE06_gap_on_its_mesh_eV": 6.6, "barrier_range_over_the_middle_atoms_eV": 0.61, "barrier_definition": "The bulk's HSE06 conduction edge, lined up on the electrostatic potential at the slab's middle atoms, less the slab's r²SCAN+rVV10 Fermi level. The range is the span of those atoms' line-ups. That span is between single sites of a thin, relaxed slab, and isn't the mean's error. In 173 test designs the innermost atoms alone moved the mean by at most about 0.25 eV.", "crystals": ["LiAlO₂ is indexed in P41212, with a = 5.143 Å, c = 6.233 Å, as DFT relaxed it. It started from the Crystallography Open Database's entry 4002659, which PET-MAD relaxed first.", "CoAl is indexed in Pm-3m, with a = 2.818 Å, as DFT relaxed it. It started from the Materials Project's entry mp-284, which PET-MAD relaxed first."], "structure_relaxed_by_PET_MAD": {"cell_angstrom": [[5.143, 6.233, 0.0], [-10.285, 6.233, 0.0], [0.0, 0.0, 27.732]], "elements": ["O", "O", "O", "Al", "Al", "Al", "Li", "Li", "Li", "O", "O", "O", "O", "O", "O", "Li", "Li", "Li", "Al", "Al", "Al", "O", "O", "O", "O", "O", "O", "Al", "Al", "Al", "Li", "Li", "Li", "O", "O", "O", "O", "O", "O", "Li", "Li", "Li", "Al", "Al", "Al", "O", "O", "O", "O", "O", "O", "Al", "Al", "Al", "Li", "Li", "Li", "O", "O", "O", "O", "O", "O", "Li", "Li", "Li", "Al", "Al", "Al", "O", "O", "O", "O", "O", "O", "Al", "Al", "Al", "Li", "Li", "Li", "O", "O", "O", "O", "O", "O", "Li", "Li", "Li", "Al", "Al", "Al", "O", "O", "O", "Al", "Al", "Al", "Al", "Al", "Al", "Al", "Al", "Al", "Co", "Co", "Co", "Co", "Co", "Co", "Co", "Co", "Co", "Al", "Al", "Al", "Al", "Al", "Al", "Al", "Al", "Al", "Co", "Co", "Co", "Co", "Co", "Co", "Co", "Co", "Co", "Al", "Al", "Al", "Al", "Al", "Al", "Al", "Al", "Al", "Co", "Co", "Co", "Co", "Co", "Co", "Co", "Co", "Co", "Al", "Al", "Al", "Al", "Al", "Al", "Al", "Al", "Al", "Co", "Co", "Co", "Co", "Co", "Co", "Co", "Co", "Co"], "positions_angstrom": [[-6.729, 4.711, 5.5], [3.556, 4.711, 5.5], [-1.586, 4.711, 5.5], [-3.351, 7.705, 5.856], [-8.494, 7.705, 5.856], [1.791, 7.705, 5.856], [-3.371, 10.859, 5.553], [1.772, 4.626, 5.553], [-3.371, 4.626, 5.553], [-1.681, 7.628, 5.662], [-6.823, 7.628, 5.662], [-1.681, 1.396, 5.662], [-4.282, 6.294, 5.994], [-9.425, 6.294, 5.994], [0.86, 6.294, 5.994], [-0.928, 9.353, 5.992], [-6.071, 9.353, 5.992], [-0.928, 3.12, 5.992], [-0.912, 6.111, 6.153], [-6.055, 6.111, 6.153], [4.23, 6.111, 6.153], [-4.086, 9.188, 6.252], [1.057, 2.955, 6.252], [-4.086, 2.955, 6.252], [-6.168, 6.112, 7.959], [4.117, 6.112, 7.959], [-1.026, 6.112, 7.959], [-4.287, 9.37, 8.02], [0.855, 3.137, 8.02], [-4.287, 3.137, 8.02], [-4.254, 6.19, 8.099], [-9.396, 6.19, 8.099], [0.889, 6.19, 8.099], [-0.87, 9.458, 8.186], [-6.012, 9.458, 8.186], [-0.87, 3.225, 8.186], [-3.424, 10.778, 8.563], [1.718, 4.545, 8.563], [-3.424, 4.545, 8.563], [-1.612, 7.791, 8.671], [-6.755, 7.791, 8.671], [-1.612, 1.558, 8.671], [-6.813, 4.675, 8.729], [3.472, 4.675, 8.729], [-1.671, 4.675, 8.729], [-3.638, 7.921, 8.777], [-8.781, 7.921, 8.777], [1.504, 7.921, 8.777], [-6.648, 4.821, 10.483], [3.633, 4.78, 10.484], [-1.525, 4.795, 10.487], [-3.454, 7.805, 10.551], [-8.614, 7.783, 10.543], [1.655, 7.772, 10.545], [-3.5, 10.922, 10.61], [1.637, 4.661, 10.685], [-3.516, 4.683, 10.614], [-1.713, 7.653, 10.732], [-6.863, 7.679, 10.742], [-1.739, 1.419, 10.729], [-4.282, 6.388, 11.157], [-9.443, 6.351, 11.118], [0.823, 6.363, 11.175], [-0.971, 9.366, 11.2], [-6.064, 9.368, 11.257], [-0.955, 3.124, 11.223], [-0.926, 6.199, 11.333], [-6.032, 6.236, 11.302], [4.234, 6.208, 11.28], [-4.008, 9.236, 11.422], [1.054, 2.945, 11.399], [-4.068, 2.983, 11.363], [-6.224, 6.149, 13.05], [4.029, 6.096, 13.02], [-1.196, 6.053, 13.081], [-4.187, 9.411, 13.183], [0.853, 3.073, 13.169], [-4.312, 3.07, 13.109], [-9.45, 6.318, 13.214], [0.87, 6.234, 13.344], [-4.235, 6.386, 13.328], [-0.927, 9.511, 13.177], [-5.951, 9.505, 13.294], [-0.921, 3.261, 13.227], [-3.427, 10.932, 13.794], [1.755, 4.51, 13.667], [-3.581, 4.554, 13.807], [-1.731, 7.812, 13.639], [-6.954, 7.863, 13.557], [-1.835, 1.564, 13.485], [-6.742, 4.728, 13.959], [3.501, 4.698, 13.968], [-1.732, 4.633, 14.009], [-3.514, 8.104, 14.136], [-8.865, 7.879, 14.041], [1.48, 7.949, 13.998], [-5.946, 21.073, 16.21], [-3.089, 18.248, 16.174], [-10.564, 21.71, 16.178], [-7.657, 18.905, 16.253], [-4.845, 16.23, 16.198], [-12.229, 19.573, 16.239], [-9.331, 16.909, 15.712], [-6.497, 14.104, 16.229], [-8.804, 23.716, 15.73], [-8.286, 21.216, 16.073], [-5.397, 18.605, 16.292], [-2.538, 15.824, 16.301], [-9.956, 19.271, 16.315], [-7.086, 16.554, 16.363], [-4.193, 13.848, 15.991], [-11.626, 17.218, 16.298], [-3.663, 20.639, 16.01], [-0.809, 17.872, 16.252], [-7.392, 22.382, 18.176], [-4.516, 19.658, 18.187], [-1.659, 16.865, 18.226], [-9.096, 20.333, 18.212], [-6.235, 17.576, 18.266], [-3.394, 14.765, 18.202], [-10.807, 18.254, 18.249], [-7.972, 15.455, 18.199], [-5.077, 12.721, 18.162], [-6.811, 19.995, 18.261], [-3.949, 17.216, 18.258], [-11.39, 20.679, 18.262], [-8.536, 17.874, 18.249], [-5.666, 15.132, 18.263], [-13.109, 18.564, 18.232], [-10.227, 15.839, 18.234], [-2.235, 19.289, 18.257], [-9.649, 22.759, 18.208], [-5.953, 21.018, 20.239], [-3.096, 18.248, 20.239], [-10.524, 21.711, 20.239], [-7.667, 18.94, 20.239], [-4.81, 16.17, 20.239], [-12.238, 19.633, 20.239], [-9.381, 16.863, 20.239], [-6.524, 14.092, 20.239], [-8.81, 23.788, 20.239], [-8.238, 21.364, 20.239], [-5.381, 18.594, 20.239], [-2.524, 15.824, 20.239], [-9.952, 19.287, 20.239], [-7.095, 16.516, 20.239], [-4.238, 13.746, 20.239], [-11.667, 17.209, 20.239], [-3.667, 20.672, 20.239], [-0.81, 17.902, 20.239], [-7.381, 22.403, 22.232], [-4.524, 19.633, 22.232], [-1.667, 16.863, 22.232], [-9.095, 20.326, 22.232], [-6.238, 17.555, 22.232], [-3.381, 14.785, 22.232], [-10.81, 18.248, 22.232], [-7.952, 15.478, 22.232], [-5.096, 12.707, 22.232], [-6.81, 19.979, 22.232], [-3.953, 17.209, 22.232], [-11.381, 20.672, 22.232], [-8.524, 17.902, 22.232], [-5.667, 15.131, 22.232], [-13.095, 18.594, 22.232], [-10.238, 15.824, 22.232], [-2.238, 19.287, 22.232], [-9.667, 22.749, 22.232]]}, "structure_relaxed_by_DFT": {"cell_angstrom": [[5.143, 6.233, 0.0], [-10.285, 6.233, 0.0], [0.0, 0.0, 27.732]], "elements": ["O", "O", "O", "Al", "Al", "Al", "Li", "Li", "Li", "O", "O", "O", "O", "O", "O", "Li", "Li", "Li", "Al", "Al", "Al", "O", "O", "O", "O", "O", "O", "Al", "Al", "Al", "Li", "Li", "Li", "O", "O", "O", "O", "O", "O", "Li", "Li", "Li", "Al", "Al", "Al", "O", "O", "O", "O", "O", "O", "Al", "Al", "Al", "Li", "Li", "Li", "O", "O", "O", "O", "O", "O", "Li", "Li", "Li", "Al", "Al", "Al", "O", "O", "O", "O", "O", "O", "Al", "Al", "Al", "Li", "Li", "Li", "O", "O", "O", "O", "O", "O", "Li", "Li", "Li", "Al", "Al", "Al", "O", "O", "O", "Al", "Al", "Al", "Al", "Al", "Al", "Al", "Al", "Al", "Co", "Co", "Co", "Co", "Co", "Co", "Co", "Co", "Co", "Al", "Al", "Al", "Al", "Al", "Al", "Al", "Al", "Al", "Co", "Co", "Co", "Co", "Co", "Co", "Co", "Co", "Co", "Al", "Al", "Al", "Al", "Al", "Al", "Al", "Al", "Al", "Co", "Co", "Co", "Co", "Co", "Co", "Co", "Co", "Co", "Al", "Al", "Al", "Al", "Al", "Al", "Al", "Al", "Al", "Co", "Co", "Co", "Co", "Co", "Co", "Co", "Co", "Co"], "positions_angstrom": [[-6.729, 4.711, 5.5], [3.556, 4.711, 5.5], [-1.586, 4.711, 5.5], [-3.351, 7.705, 5.856], [-8.494, 7.705, 5.856], [1.791, 7.705, 5.856], [-3.371, 10.859, 5.553], [1.772, 4.626, 5.553], [-3.371, 4.626, 5.553], [-1.681, 7.628, 5.662], [-6.823, 7.628, 5.662], [-1.681, 1.396, 5.662], [-4.282, 6.294, 5.994], [-9.425, 6.294, 5.994], [0.86, 6.294, 5.994], [-0.928, 9.353, 5.992], [-6.071, 9.353, 5.992], [-0.928, 3.12, 5.992], [-0.912, 6.111, 6.153], [-6.055, 6.111, 6.153], [4.23, 6.111, 6.153], [-4.086, 9.188, 6.252], [1.057, 2.955, 6.252], [-4.086, 2.955, 6.252], [-6.168, 6.112, 7.959], [4.117, 6.112, 7.959], [-1.026, 6.112, 7.959], [-4.287, 9.37, 8.02], [0.855, 3.137, 8.02], [-4.287, 3.137, 8.02], [-4.254, 6.19, 8.099], [-9.396, 6.19, 8.099], [0.889, 6.19, 8.099], [-0.87, 9.458, 8.186], [-6.012, 9.458, 8.186], [-0.87, 3.225, 8.186], [-3.424, 10.778, 8.563], [1.718, 4.545, 8.563], [-3.424, 4.545, 8.563], [-1.612, 7.791, 8.671], [-6.755, 7.791, 8.671], [-1.612, 1.558, 8.671], [-6.813, 4.675, 8.729], [3.472, 4.675, 8.729], [-1.671, 4.675, 8.729], [-3.638, 7.921, 8.777], [-8.781, 7.921, 8.777], [1.504, 7.921, 8.777], [-6.655, 4.82, 10.482], [3.627, 4.784, 10.483], [-1.531, 4.799, 10.487], [-3.462, 7.805, 10.549], [-8.618, 7.781, 10.539], [1.652, 7.774, 10.541], [-3.504, 10.922, 10.613], [1.638, 4.667, 10.684], [-3.517, 4.686, 10.605], [-1.72, 7.654, 10.721], [-6.866, 7.679, 10.735], [-1.741, 1.421, 10.713], [-4.284, 6.386, 11.163], [-9.442, 6.35, 11.123], [0.819, 6.368, 11.183], [-0.979, 9.366, 11.186], [-6.077, 9.373, 11.25], [-0.962, 3.125, 11.207], [-0.934, 6.205, 11.331], [-6.039, 6.235, 11.297], [4.232, 6.214, 11.274], [-4.018, 9.235, 11.416], [1.051, 2.95, 11.379], [-4.075, 2.991, 11.341], [-6.235, 6.148, 13.041], [4.02, 6.113, 13.01], [-1.209, 6.072, 13.08], [-4.219, 9.415, 13.171], [0.845, 3.104, 13.138], [-4.329, 3.078, 13.079], [-9.467, 6.328, 13.235], [0.879, 6.254, 13.298], [-4.24, 6.378, 13.275], [-0.941, 9.508, 13.149], [-5.979, 9.517, 13.264], [-0.928, 3.28, 13.186], [-3.441, 10.92, 13.782], [1.741, 4.541, 13.63], [-3.591, 4.55, 13.786], [-1.769, 7.827, 13.623], [-6.977, 7.866, 13.52], [-1.839, 1.584, 13.494], [-6.751, 4.72, 13.946], [3.487, 4.717, 13.95], [-1.743, 4.636, 13.986], [-3.569, 8.092, 14.122], [-8.87, 7.919, 14.023], [1.463, 7.964, 13.968], [-5.933, 21.073, 16.213], [-3.078, 18.236, 16.177], [-10.546, 21.718, 16.202], [-7.64, 18.886, 16.264], [-4.823, 16.212, 16.208], [-12.215, 19.554, 16.25], [-9.301, 16.901, 15.704], [-6.481, 14.084, 16.241], [-8.792, 23.702, 15.729], [-8.273, 21.192, 16.066], [-5.387, 18.581, 16.299], [-2.518, 15.816, 16.295], [-9.934, 19.263, 16.303], [-7.047, 16.561, 16.347], [-4.167, 13.843, 15.965], [-11.598, 17.223, 16.285], [-3.649, 20.617, 15.977], [-0.807, 17.85, 16.25], [-7.379, 22.38, 18.157], [-4.509, 19.656, 18.175], [-1.651, 16.858, 18.229], [-9.086, 20.328, 18.208], [-6.229, 17.57, 18.271], [-3.38, 14.758, 18.189], [-10.803, 18.253, 18.245], [-7.956, 15.453, 18.171], [-5.075, 12.714, 18.15], [-6.802, 19.99, 18.251], [-3.94, 17.209, 18.245], [-11.377, 20.672, 18.254], [-8.535, 17.876, 18.239], [-5.65, 15.125, 18.262], [-13.106, 18.565, 18.224], [-10.212, 15.836, 18.229], [-2.233, 19.285, 18.25], [-9.638, 22.752, 18.204], [-5.947, 21.017, 20.239], [-3.09, 18.247, 20.239], [-10.518, 21.709, 20.239], [-7.661, 18.939, 20.239], [-4.804, 16.169, 20.239], [-12.232, 19.632, 20.239], [-9.375, 16.862, 20.239], [-6.518, 14.091, 20.239], [-8.804, 23.787, 20.239], [-8.232, 21.363, 20.239], [-5.375, 18.593, 20.239], [-2.518, 15.823, 20.239], [-9.946, 19.286, 20.239], [-7.089, 16.515, 20.239], [-4.232, 13.745, 20.239], [-11.661, 17.208, 20.239], [-3.661, 20.671, 20.239], [-0.804, 17.9, 20.239], [-7.375, 22.402, 22.231], [-4.518, 19.632, 22.231], [-1.661, 16.862, 22.231], [-9.089, 20.324, 22.231], [-6.232, 17.554, 22.231], [-3.375, 14.784, 22.231], [-10.804, 18.247, 22.231], [-7.946, 15.476, 22.231], [-5.09, 12.706, 22.231], [-6.804, 19.978, 22.231], [-3.947, 17.208, 22.231], [-11.375, 20.671, 22.231], [-8.518, 17.9, 22.231], [-5.661, 15.13, 22.231], [-13.089, 18.593, 22.231], [-10.232, 15.823, 22.231], [-2.232, 19.286, 22.231], [-9.661, 22.748, 22.231]]}, "notes_on_the_results": {"warnings": ["The ceramic's top, from which the height is taken, is at its highest O, and 0.40 Å above the bare face's. Of the atoms in its outer 1 Å, 5 of 12 O have risen by 0.21 to 0.40 Å, 3 of 6 Al have risen by 0.59 to 0.63 Å, 1 of 12 O has sunk by 0.11 Å and 2 of 6 Li have sunk by 0.19 to 0.21 Å. The rest have kept their heights within 0.1 Å.", "The film lies on a reconstruction that, when bare, is 0.44 J/m² above the other. The work to part assumes that the face has time to rebuild as it's bared, and would be 1.32 J/m² if it hadn't. A film that is laid cold may stay on the lower reconstruction, where it takes 0.53 J/m² to part.", "The face's reconstructions come from short searches, so the film or the bare face may prefer yet another."], "why_null": "work_to_part_by_PET_MAD_J_per_m2 wasn't calculated for the slabs that give the work to part."}, "run_times": ["search of a film's placings with PET-MAD (168 atoms): 105 s on 16 vCPUs (Intel Xeon).", "r²SCAN+rVV10 relaxation of a slab, 5 runs (72 to 168 atoms): 60 to 382 s each on 16 vCPUs (AMD EPYC).", "r²SCAN+rVV10 single point of a bare slab, 2 runs (96 atoms): 23 to 28 s each on 16 vCPUs (AMD EPYC, Intel Xeon).", "r²SCAN+rVV10 single point of a bare film in the DFT code, 2 runs (72 atoms): 42 to 43 s each on 16 vCPUs (Intel Xeon).", "r²SCAN+rVV10 single point of a joined cell, 2 runs (168 atoms): 48 to 124 s each on 16 vCPUs (AMD EPYC, Intel Xeon).", "r²SCAN+rVV10 single point of a crystal (16 atoms): 6 s on 16 vCPUs (Intel Xeon).", "HSE06 single point of a crystal (16 atoms): 14 s on 16 vCPUs (Intel Xeon).", "search of a film's placings with PET-MAD (168 atoms): 268 s on 16 vCPUs (AMD EPYC).", "r²SCAN+rVV10 relaxation of a joined cell (168 atoms): 314 s on 16 vCPUs (Intel Xeon).", "r²SCAN+rVV10 relaxation of a bare slab, 2 runs (96 atoms): 102 to 468 s each on 16 vCPUs (Intel Xeon).", "r²SCAN+rVV10 relaxation of a bare film in the DFT code, 2 runs (72 atoms): 74 to 266 s each on 16 vCPUs (AMD EPYC, Intel Xeon)."]}